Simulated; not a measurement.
{"formula": "SrCa2P2", "space_group": "P-3m1", "property": "point defect", "of": {"defect": "Ca vacancy"}, "method": {"name": "HSE06 supercell at one k-point, with the atoms held where r²SCAN+rVV10 left them after a search in PBEsol, and corrected for its size", "program": "VASP 6.6.1, with our DFT code for the band gap and the permittivities, and pydefect 0.10.1 for the correction", "known_error": "This sort of defect wasn't checked systematically, but donors' levels deeper than 0.1 eV were 0.3 eV from measured ones on average, and anion vacancies' 0.5 eV; it binds localised holes less deeply than our study in r²SCAN, by up to 2 eV in the widest gaps."}, "notes": ["Charges from +4 to −2 were calculated, in a supercell of 50 atoms whose images lie 11.0 Å apart. There, at one mean-value k-point, away from Γ, VASP relaxed 39 defect structures with PBEsol, and then, with r²SCAN+rVV10, the best at each charge that the defect held. A relaxation stops, often at its first step in the second functional, once it is predicted to gain under 4 meV more in the first or 8 meV in the second, and that gain is counted. One that runs out of steps may have up to 50 meV left. The size correction (after Kumagai and Oba) uses a static permittivity of 12.0 to 14.9 by axis.", "The remaining notes are on the crystal's structure and ground state.", "The gap in r²SCAN+rVV10 is typically 20 to 30% too narrow, by our tests."], "caution": "Some of these results are doubtful; see the notes after them.", "values": {"host_band_gap_eV": 2.32, "stable_charges": [4, 3, 2, -2], "transition_levels": [{"charges": "+4/+3", "above_valence_band_eV": 0.27, "below_conduction_band_eV": 2.05}, {"charges": "+3/+2", "above_valence_band_eV": 0.34, "below_conduction_band_eV": 1.98}, {"charges": "+2/-2", "above_valence_band_eV": 0.68, "below_conduction_band_eV": 1.64}]}, "structure": {"cell": {"a": 4.689, "c": 7.435}, "sites": [["Sr", "1a", 0, 0, 0], ["Ca", "2d", "1/3", "2/3", 0.3532], ["P", "2d", "1/3", "2/3", 0.7555]], "relaxed_in": "r²SCAN+rVV10", "starting_structure": "a calculated one from the Alexandria database"}, "ground_state": {"method": "r²SCAN+rVV10", "program": "our DFT code", "energy_above_hull_meV_per_atom": 0, "magnetic_order": "none"}, "notes_on_the_results": {"notes": ["VASP then ran HSE06 on eight of the defect's structures and on the perfect cell, with the atoms held. Those are the states that were stable in r²SCAN or might become so, and the hybrid hasn't tested any other charge. The valence-band top is the perfect cell's highest level, moved by r²SCAN's step from its k-point to the true top, and the gap of 2.3 eV is HSE06's by our DFT code.", "As the Fermi level rises through the gap, the defect's charge goes from +4 to +3, then +2, then −2. (+4/+3) lies 0.27 eV above the valence-band top and 2.05 eV below the conduction-band bottom. (+3/+2) lies 0.34 eV above the valence-band top and 1.98 eV below the conduction-band bottom. (+2/−2) lies 0.68 eV above the valence-band top and 1.64 eV below the conduction-band bottom. It takes more than one electron at once (negative U), and there the charge +1 lies 0.17 eV higher, 0 lies 0.34 eV higher and −1 lies 0.17 eV higher.", "Counting from the valence-band top, the study from r²SCAN+rVV10's energies, in the same gap, has (+4/+3) at 0.17 eV; (+3/+2) at 0.23 eV; (+2/−1) at 0.58 eV; (−1/−2) at 0.69 eV. That study's energy at a charge of −1 isn't plain r²SCAN's, whose self-interaction tends to spread a carrier. The trapped hole's energy is taken from its orbital, as calculated in the same structure without that carrier.", "At a charge of −2, its 4 nearest P (at first 2.83 to 2.99 Å away) move by 0.2 to 0.4 Å outwards. At a charge of +2, one P atom nearby moves 2.8 Å, into the empty site, and then has 2 P at 2.27 Å. At a charge of +3, with one unpaired electron and 58% of the atoms' spin on three Ca, one Sr and one P, one P atom nearby moves 3.0 Å, into the empty site, and then has 3 P at 2.29 to 2.37 Å. At a charge of +4, one P atom nearby moves 2.9 Å, into the empty site, and then has 3 P at 2.31 Å.", "With self-interaction taken out, the study in r²SCAN traps a hole 0.69 eV from the valence-band top, at a charge of −1. Methods can differ by half an eV or more on such a carrier, even on one structure.", "At a charge of 0 at least one starting structure didn't settle, or rearranged the whole cell, and is left out. At a charge of 0 or above, the vacancy's holes can bond the anions around it in many ways. So further starting structures brought those anions together, or moved one towards the empty site. The most promising new structures, if any, were also relaxed in r²SCAN+rVV10, and count where it finds them clearly lower. A still lower one isn't ruled out. That near the valence-band top, and at so high a charge, (+4/+3) may not lie in the gap at all, given the error of the correction for the cell's size.", "At a charge of +3 and +4 it has in effect become P on Ca's site beside a vacancy of P. No barrier to that change was calculated, so a plain vacancy may persist, with other levels. Only the nearest neighbours are listed, so longer bonds may be left out.", "The charge +3 is stable by only 0.04 eV, which is within this method's error, so it may not be stable at all."]}, "run_times": {"this_property": ["Our DFT code, r²SCAN single point, 2 runs (5 atoms): 5 s (75 k-points) and 7 s (320 k-points) on 4 vCPUs (AMD EPYC).", "Our DFT code, r²SCAN single point with band energies, 2 runs (5 atoms, 75 k-points): 5 s (bands at 21 k-points) and 9 s (bands at 68 k-points) on 4 vCPUs (AMD EPYC).", "Our DFT code, HSE06 single point with band energies (5 atoms, 75 k-points, bands at 4 k-points): 29 s on 16 vCPUs (AMD EPYC).", "Our DFT code, r²SCAN single point with band energies (5 atoms, 144 k-points, bands at 4 k-points): 7 s on 4 vCPUs (AMD EPYC).", "Our DFT code, r²SCAN DFPT Γ-point phonons, permittivity and Born charges with their ground state (5 atoms, 144 k-points, further k-points of its own for the field's response): 12 s on 16 vCPUs (AMD EPYC).", "pydefect, finite-size charge corrections, 55 runs: 2 to 4 s each on 4 vCPUs (AMD EPYC), summing to 2.2 min.", "Its runs, timed or not, include those on the perfect crystal, and the semilocal search for the defect's structures."]}}